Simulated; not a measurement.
{"title": "Ga in place of Si, by its depth in Si(001)-2×1, with its top layer of P", "sort": "surface segregation", "process": "epitaxy on Si from the vapour, or its doping, pretreatment or contamination", "equation": "Ga (deep) + Si (shallow) → Ga (shallow) + Si (deep)", "surface": "Si(001)-2×1, with its top layer of P: rows of dimers, eight to a cell. It is clean.", "series": [{"series": "surface segregation, as the dopant changes (crystal: Si; face: (001)-2×1; cover: none; top layers: with its top layer of P; where the dopant replaces only Si, whose outermost layer is the buried second one)", "what_changes": "the dopant", "here": "Ga"}, {"series": "surface segregation, as the top layers change (dopant: Ga; crystal: Si; face: (001)-2×1; cover: none)", "what_changes": "the top layers", "here": "with its top layer of P, where the dopant replaces only Si, whose outermost layer is the buried second one"}], "method": {"slab": "The slab has 14 atomic layers, and was built at the bulk's r²SCAN+rVV10 lattice constants. Its lowest two layers are held, as is the underside's ending of H. The top's reconstruction and cover were chosen, and weren't tested against others. The dopant was relaxed from the lattice's sites. No other form, such as an interstitial, was searched for. For this record DFT relaxed all but the 64 held atoms of the slab's 256 (GaSi₂₀₇P₁₆H₃₂), in a periodic cell of 15.37 by 15.37 Å at 90° (2.36 nm²) that is 32.5 Å high. Any DFT that went into making the slab beforehand, as for its lattice constants, was done in our DFT code, another plane-wave PAW code.", "dft": "Plane-wave PAW DFT in VASP 6.6.1, with a cutoff of 500 eV, the single k-point (0.25, 0.25), Gaussian smearing of 0.02 eV and a dipole correction. The PAW datasets are VASP's Ga_d, H_GW, P_h and Si, whose projectors are applied in real space on slabs. Structures were converged on r²SCAN+rVV10's own forces, to 0.03 eV/Å unless a doubt says otherwise, by our optimiser, in which a learned potential only chooses the next point. Each energy is then a single point from a fresh start, with its total moment held at a whole number. Where a closed shell on a slab had orbitals that polarise easily, or a narrow gap, a start with opposed moments was tried too, and a triplet if that won, if the gap was narrow or, in r²SCAN+rVV10, if one atom had filled and empty levels close together. A molecule with a small gap was tried at other total moments. Other methods began from r²SCAN+rVV10's moments, and on a slab kept an open shell's total. The lowest state is given, and that search can miss a lower one. The values in HSE06-D3(BJ), rev-vdW-DF2 and RPBE are such single points on r²SCAN+rVV10's structures, and not those methods' own minima or saddles. RPBE has no dispersion term, so can put a state that dispersion binds, as it does a large adsorbed molecule, far too high. Short launches in RPBE start each run, seed its spins, and print the charges of r²SCAN+rVV10's orbitals, which they then hold still. Their energies and forces, of which VASP can warn, aren't used.", "search": "Each slab was relaxed by DFT from the built lattice, with no search for rebuilt forms, so a lower form may exist."}, "known_errors": ["This sort of step missed our check against measurements. Against 6 measured segregation enthalpies on Si(001) and Ge(001), r²SCAN+rVV10 was off by 0.29 eV on average (53% of their mean size), and too low in 4. On the same structures the error was 0.30 eV (53%) in HSE06-D3(BJ), 0.26 eV (47%) in rev-vdW-DF2, 0.28 eV (51%) in RPBE. Of 9 differences over 0.3 eV between those cases, r²SCAN+rVV10 had the right sign in 8, and was off by 0.39 eV (72%) on average. The references are all one laboratory's, from growth that may not have reached equilibrium, and no compound was checked. These checks, and any counts of repeated searches, are from calculations in our DFT code, another code. On our DFT code's structures for 81 cases, VASP's barriers and energies differed from that code's by a mean 0.016 eV in r²SCAN+rVV10 (1.4% of their mean size), by 0.009 eV or less in HSE06-D3(BJ) and RPBE (under 1%), and by 0.031 eV in rev-vdW-DF2 (3%). In the 38 quickest of 64 cases that were repeated whole, r²SCAN+rVV10's values differed by a median 0.013 eV (1%). But three of those searches ended with another path or site, and had values up to fourfold, or 1.5 eV, apart.", "In our DFT code, a finer k-mesh moved barriers and reaction energies by under 0.01 eV on average (under 1%), and by 0.17 eV at most.", "Segregation energies can depend more on the k-mesh than that average, where the dopant gives a carrier. A dopant can also give its carrier to the surface's own states, and its energy then needn't have levelled off by the deep reference's layer. Those tests were in our DFT code.", "Energies are electronic ones, extrapolated to no smearing, with no zero-point, thermal or entropy terms and no spin–orbit coupling. They hold for this slab and coverage, and the slab's size wasn't varied for this case."], "doubts": ["Some of these results are doubtful; see the notes after them."], "values": [{"quantity": "segregation energy to the second atomic layer", "definition": "The neutral slab's energy with the Ga atom there, less that with it in the ninth atomic layer, so it's negative where the shallower site is favoured. There is one Ga atom to 236 Å² of the face, so neither state is the dilute bulk's.", "eV": {"r²SCAN+rVV10": -0.79, "HSE06-D3(BJ)": null, "rev-vdW-DF2": -0.68, "RPBE": -0.71}, "agreement": "The slab's 2 methods with dispersion agree on the sign, and span 0.11 eV, or 14% of r²SCAN+rVV10's value. RPBE, without dispersion, has the same sign as r²SCAN+rVV10."}, {"quantity": "segregation energy to the third atomic layer (between the dimer rows)", "definition": "As for the value before, at this site.", "eV": {"r²SCAN+rVV10": -0.55, "HSE06-D3(BJ)": null, "rev-vdW-DF2": -0.5, "RPBE": -0.51}, "agreement": "The slab's 2 methods with dispersion agree on the sign, and span 0.05 eV, or 9% of r²SCAN+rVV10's value. RPBE, without dispersion, has the same sign as r²SCAN+rVV10."}, {"quantity": "segregation energy to the third atomic layer (under a dimer row)", "definition": "As for the value before, at this site.", "eV": {"r²SCAN+rVV10": -0.05, "HSE06-D3(BJ)": null, "rev-vdW-DF2": 0.0, "RPBE": 0.01}, "agreement": "The slab's 2 methods with dispersion span 0.05 eV."}, {"quantity": "segregation energy to the fourth atomic layer (between the dimer rows)", "definition": "As for the value before, at this site.", "eV": {"r²SCAN+rVV10": -0.37, "HSE06-D3(BJ)": null, "rev-vdW-DF2": -0.33, "RPBE": -0.35}, "agreement": "The slab's 2 methods with dispersion agree on the sign, and span 0.04 eV, or 11% of r²SCAN+rVV10's value. RPBE, without dispersion, has the same sign as r²SCAN+rVV10."}, {"quantity": "segregation energy to the fourth atomic layer (under a dimer row)", "definition": "As for the value before, at this site.", "eV": {"r²SCAN+rVV10": 0.0, "HSE06-D3(BJ)": null, "rev-vdW-DF2": 0.03, "RPBE": 0.05}, "agreement": "The slab's 2 methods with dispersion span 0.03 eV."}, {"quantity": "segregation energy to the sixth atomic layer", "definition": "As for the value before, at this site.", "eV": {"r²SCAN+rVV10": -0.08, "HSE06-D3(BJ)": null, "rev-vdW-DF2": -0.06, "RPBE": -0.05}, "agreement": "The slab's 2 methods with dispersion agree on the sign, and span 0.02 eV. RPBE, without dispersion, has the same sign as r²SCAN+rVV10."}], "notes": ["HSE06-D3(BJ) gave no energy for the state “Ga in the second atomic layer”, the state “Ga in the third atomic layer (between the dimer rows)”, the state “Ga in the third atomic layer (under a dimer row)”, the state “Ga in the fourth atomic layer (under a dimer row)” and the state “Ga in the ninth atomic layer”. Its calculation crashed, or ran out of time or memory.", "HSE06-D3(BJ)'s values, and any that build on them, are less sure for the state “Ga in the fourth atomic layer (between the dimer rows)” and the state “Ga in the sixth atomic layer”, where r²SCAN+rVV10's gap is under 0.3 eV, since exact exchange on so few k-points can open a false gap.", "HSE06-D3(BJ)'s exact exchange is on VASP's coarser grid (PRECFOCK = Fast). "], "states": {"about": "All of these are r²SCAN+rVV10's, unless a key names another method. An atom's number is its place in the cell, and a bonded neighbour is any atom within about 1.3 times the sum of the covalent radii, which at a saddle can be a mere contact. An atom's moment is that within its Voronoi cell. A slab's gap and edges are those of the whole thin slab at its k-points, surface states and underside included, so they aren't the material's own. Those points omit Γ, so they can overstate even the slab's gap, and serve only to compare states. The dipole is the whole cell's, and is positive where its positive end is on top. Bader's charges are left out where their basins were doubtful, and on a slab with covalent bonds between like atoms, where their signs can mislead. Hirshfeld's are on another scale, and are usually several times smaller. ", "each": [{"state": "Ga in the second atomic layer", "formula": "GaSi₂₀₇P₁₆H₃₂", "forms_relaxed_by_dft": 5, "bonded_neighbours_Å": {"Ga23": "Si39 2.40, Si38 2.42, P7 2.43, P11 2.45"}, "hirshfeld_charges_e": {"Ga23": 0.08}, "moments_muB": {"cell": 1.0, "P11": 0.21, "P7": 0.15, "Si39": 0.12}, "gap_eV": {"r²SCAN+rVV10": 0.29}, "band_edges_from_the_vacuum_eV": {"r²SCAN+rVV10": {"highest_filled": -5.72, "lowest_empty": -5.43}}, "dipole_e_Å": -1.02, "positions_Å": "P7 8.54 3.73 24.47; P11 8.55 7.78 24.42; Ga23 7.82 5.74 23.29; Si38 5.69 5.76 22.13; Si39 9.60 5.77 21.69"}, {"state": "Ga in the third atomic layer (between the dimer rows)", "formula": "GaSi₂₀₇P₁₆H₃₂", "forms_relaxed_by_dft": 2, "bonded_neighbours_Å": {"Ga38": "Si22 2.42, Si23 2.42, Si54 2.43, Si58 2.43"}, "hirshfeld_charges_e": {"Ga38": -0.01}, "moments_muB": {"cell": 1.0}, "gap_eV": {"r²SCAN+rVV10": 0.09}, "dipole_e_Å": -0.95, "positions_Å": "Si22 3.61 5.77 23.28; Si23 7.93 5.77 23.28; Ga38 5.77 5.77 22.18; Si54 5.77 3.84 20.71; Si58 5.77 7.69 20.70"}, {"state": "Ga in the third atomic layer (under a dimer row)", "formula": "GaSi₂₀₇P₁₆H₃₂", "forms_relaxed_by_dft": 2, "bonded_neighbours_Å": {"Ga39": "Si55 2.33, Si59 2.33, Si23 2.37, Si24 2.37"}, "hirshfeld_charges_e": {"Ga39": -0.02}, "moments_muB": {"cell": 1.0, "P7": 0.11, "P8": 0.11, "P11": 0.11, "P12": 0.11}, "gap_eV": {"r²SCAN+rVV10": 0.28}, "band_edges_from_the_vacuum_eV": {"r²SCAN+rVV10": {"highest_filled": -5.71, "lowest_empty": -5.43}}, "dipole_e_Å": -0.96, "positions_Å": "Si23 7.90 5.76 23.25; Si24 11.32 5.77 23.25; Ga39 9.61 5.77 21.61; Si55 9.61 3.80 20.36; Si59 9.61 7.73 20.36"}, {"state": "Ga in the fourth atomic layer (between the dimer rows)", "formula": "GaSi₂₀₇P₁₆H₃₂", "forms_relaxed_by_dft": 2, "bonded_neighbours_Å": {"Ga58": "Si75 2.41, Si74 2.41, Si42 2.42, Si38 2.42"}, "hirshfeld_charges_e": {"Ga58": -0.01}, "moments_muB": {"cell": 1.0}, "gap_eV": {"r²SCAN+rVV10": 0.07, "HSE06-D3(BJ)": 0.16}, "band_edges_from_the_vacuum_eV": {"HSE06-D3(BJ)": {"highest_filled": -5.98, "lowest_empty": -5.82}}, "dipole_e_Å": -0.88, "positions_Å": "Si38 5.76 5.75 22.16; Si42 5.76 9.63 22.16; Ga58 5.77 7.69 20.72; Si74 3.92 7.69 19.18; Si75 7.61 7.69 19.17"}, {"state": "Ga in the fourth atomic layer (under a dimer row)", "formula": "GaSi₂₀₇P₁₆H₃₂", "forms_relaxed_by_dft": 2, "bonded_neighbours_Å": {"Ga59": "Si39 2.32, Si43 2.32, Si76 2.36, Si75 2.36"}, "hirshfeld_charges_e": {"Ga59": -0.03}, "moments_muB": {"cell": 1.0, "P11": 0.13, "P12": 0.13}, "gap_eV": {"r²SCAN+rVV10": 0.15}, "band_edges_from_the_vacuum_eV": {"r²SCAN+rVV10": {"highest_filled": -5.75, "lowest_empty": -5.6}}, "dipole_e_Å": -0.9, "positions_Å": "Si39 9.61 5.76 21.65; Si43 9.61 9.62 21.65; Ga59 9.61 7.69 20.35; Si75 7.57 7.69 19.17; Si76 11.64 7.69 19.17"}, {"state": "Ga in the sixth atomic layer", "formula": "GaSi₂₀₇P₁₆H₃₂", "forms_relaxed_by_dft": 2, "bonded_neighbours_Å": {"Ga87": "Si75 2.37, Si71 2.38, Si102 2.38, Si103 2.39"}, "hirshfeld_charges_e": {"Ga87": -0.02}, "moments_muB": {"cell": 1.0}, "gap_eV": {"r²SCAN+rVV10": 0.07, "HSE06-D3(BJ)": 0.15}, "band_edges_from_the_vacuum_eV": {"HSE06-D3(BJ)": {"highest_filled": -5.96, "lowest_empty": -5.81}}, "dipole_e_Å": -0.78, "positions_Å": "Si71 7.59 3.82 19.19; Si75 7.59 7.71 19.19; Ga87 7.63 5.77 17.83; Si102 5.74 5.76 16.40; Si103 9.62 5.77 16.51"}, {"state": "Ga in the ninth atomic layer", "formula": "GaSi₂₀₇P₁₆H₃₂", "forms_relaxed_by_dft": 2, "bonded_neighbours_Å": {"Ga139": "Si151 2.37, Si123 2.37, Si155 2.39, Si122 2.39"}, "hirshfeld_charges_e": {"Ga139": -0.02}, "moments_muB": {"cell": 1.0}, "gap_eV": {"r²SCAN+rVV10": 0.05}, "dipole_e_Å": -0.79, "positions_Å": "Si122 5.74 7.70 15.08; Si123 9.64 7.69 15.17; Ga139 7.73 7.68 13.76; Si151 7.69 5.75 12.39; Si155 7.69 9.64 12.39"}]}, "notes_on_the_results": {"doubts": ["In the state “Ga in the ninth atomic layer” the slab has no gap over its k-points, as where a carrier spreads through it, so its total moment is only the one that was imposed. "]}, "run_times": ["r²SCAN+rVV10 relaxation in VASP, with the learned potential PET-MAD choosing the steps, 17 runs (256 atoms): 5,235 to 33,605 s each on 32 vCPUs (AMD EPYC, Intel Xeon).", "r²SCAN+rVV10 single point in VASP, after a rough start in RPBE, 17 runs (256 atoms): 3,379 to 15,038 s each on 32 vCPUs (AMD EPYC, Intel Xeon).", "rev-vdW-DF2 single point in VASP, after a rough start in RPBE, 7 runs (256 atoms): 2,897 to 6,446 s each on 32 vCPUs (AMD EPYC).", "RPBE single point in VASP, after a rough start in RPBE, 7 runs (256 atoms): 1,744 to 5,523 s each on 32 vCPUs (AMD EPYC, Intel Xeon).", "a single point in VASP, with no result as it passed its time limit, 11 runs: 54,004 to 54,007 s each on 32 vCPUs (AMD EPYC, Intel Xeon).", "HSE06-D3(BJ) single point in VASP, after a rough start in RPBE, 2 runs (256 atoms): 13,954 to 49,125 s each on 32 vCPUs (AMD EPYC, Intel Xeon)."]}